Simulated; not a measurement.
{"formula": "Al2TeSe2", "space_group": "I4_1md", "property": "point defect", "of": {"defect": "Se vacancy"}, "method": {"name": "r²SCAN+rVV10 supercell at one k-point, searched from several starting structures in PBEsol, corrected for its size, and set against HSE06's band edges", "program": "VASP 6.6.1, with our DFT code for the band edges and the permittivity, and pydefect 0.10.1 for the correction", "known_error": "Seven anion vacancies' levels were 0.6 eV from measured ones on average; formation energies were 0.5 eV off for Schottky and Frenkel pairs, nearly all in halides, and a like calculation of neutral oxygen vacancies was 0.8 eV off."}, "notes": ["Charges from +2 to −2 were calculated, in a supercell of 50 atoms whose images lie 10.7 Å apart. There, at one mean-value k-point, away from Γ, VASP relaxed 14 defect structures with PBEsol, and then, with r²SCAN+rVV10, the best at each charge that the defect held. A relaxation stops, often at its first step in the second functional, once it is predicted to gain under 4 meV more in the first or 8 meV in the second, and that gain is counted. One that runs out of steps may have up to 50 meV left. The size correction (after Kumagai and Oba) uses a static permittivity of 6.8 to 8.1 by axis.", "The remaining notes are on the crystal's structure and ground state.", "The gap in r²SCAN+rVV10 is typically 20 to 30% too narrow, by our tests.", "With spin–orbit coupling a gap in r²SCAN+rVV10 is usually too narrow, so it needn't be nearer the real one than the gap without."], "caution": "Some of these results are doubtful; see the notes after them.", "values": {"host_band_gap_eV": 3.29, "stable_charges": [2, 0, -1, -2], "transition_levels": [{"charges": "+2/0", "above_valence_band_eV": 0.87, "below_conduction_band_eV": 2.41}, {"charges": "0/-1", "above_valence_band_eV": 2.02, "below_conduction_band_eV": 1.26}, {"charges": "-1/-2", "above_valence_band_eV": 2.6, "below_conduction_band_eV": 0.68}], "formation_energy_with_fermi_level_at_valence_band_top_eV": {"+2": -0.01, "+1": 1.71, "0": 1.74, "-1": 3.76, "-2": 6.37}, "formation_energy_with_fermi_level_in_mid_gap_eV": 1.74, "growth_for_these_energies": {"favours_the_defect": "most", "chemical_potentials_from_elements_at_0_K_eV": {"Se": -1.7}, "in_equilibrium_with": ["elemental Al", "solid Al₂Te₃ from the Materials Project"]}, "opposite_growth": {"chemical_potentials_from_elements_at_0_K_eV": {"Se": -0.71}, "in_equilibrium_with": ["elemental Te", "solid Al₂Se₃ (structure by analogy)"], "adds_to_formation_energy_eV": 0.99}, "unpaired_electrons": {"+2": 0, "0": 0, "-1": 1, "-2": 0}, "capture_of_a_carrier": {"charge_before": -1, "captures": "hole", "zero_phonon_line_eV": 2.02, "relaxation_energy_eV": 0.5, "mean_phonon_energy_meV": 31, "huang_rhys_factor": 16.3, "classical_barrier_to_nonradiative_capture_eV": 1.16, "emission_peak_if_radiative_eV": 1.52, "emission_width_at_300_K_eV": 0.4}}, "structure": {"cell": {"a": 7.27, "c": 10.669}, "sites": [["Al", "8b", 0, 0.2213, 0], ["Te", "4a", 0, 0, 0.6017], ["Se", "8b", 0, 0.25, 0.2249]], "relaxed_in": "r²SCAN+rVV10", "starting_structure": "a calculated one, made by putting other elements into a structure from the Materials Project or the Crystallography Open Database and relaxing it with the learned potential PET-OMat"}, "ground_state": {"method": "r²SCAN+rVV10", "program": "our DFT code", "energy_above_hull_meV_per_atom": 0, "magnetic_order": "none"}, "notes_on_the_results": {"notes": ["Aligned by the mean electrostatic potential, HSE06's valence-band top lies 0.30 eV below r²SCAN+rVV10's, and its conduction-band bottom 0.10 eV above r²SCAN+rVV10's, whose gap is 2.88 eV with the supercell's settings. These values leave out spin–orbit coupling, which narrows the ground state's gap by 0.12 eV. Unless it is said below, a deep level stays put while those edges move, so its depth changes by that edge's shift.", "The level (+2/0) takes more than one electron at once (negative U), and there the charge +1 lies 0.84 eV higher.", "At a charge of +2, one Al atom nearby moves 1.3 Å away from the site, and then has 2 Se at 2.39 Å and 2 Te at 2.55 to 2.90 Å, while 2 other Al atoms move 1.3 Å away from the site. At a charge of 0, its 3 nearest Al (at first 2.41 to 2.44 Å away) move by 0.2 to 0.4 Å inwards. At a charge of −1, with one unpaired electron and 73% of the atoms' spin on two Al and two Te, its 3 nearest Al (at first 2.41 to 2.44 Å away) move by 0.2 to 0.6 Å inwards. At a charge of −2, its 3 nearest Al (at first 2.41 to 2.44 Å away) move by 0.3 to 0.7 Å inwards.", "At a charge of −1 the defect can capture a hole from the valence-band top, which frees 2.02 eV. The atoms then move, by 5.2 amu^½ Å in mass-weighted distance, and give 0.50 eV to phonons, so the emission peaks at 1.52 eV. Of that relaxation, 0.08 eV is the correction for the cell's size, mostly for the ions' polarisation beyond it. The motion and its forces are only those within the cell. By the forces that set off that motion, the phonons' mean energy is 31 meV, and so the Huang–Rhys factor is 16. That makes the band 0.29 eV wide at half its height in the cold, and 0.40 eV at 300 K. The two states' parabolas cross 1.2 eV up, which is the classical barrier to capture without light. Any error in HSE06's gap passes into these energies. Stiff modes rule the phonons' mean energy, so the Huang–Rhys factor is a lower bound. In our tests in GaN, this method's emission peaks were 0.15 to 0.9 eV too low.", "With the Fermi level less than 0.01 eV above the valence-band top, or less than 0.11 eV below the conduction-band bottom, its energy is below zero, so it would form until it had pushed the Fermi level back.", "Only the nearest neighbours are listed, so longer bonds may be left out. HSE06 often makes so wide a gap too narrow, by a few tenths of an eV or, in the widest, by over 2 eV, so levels may lie further from one edge or both than is given, and one just inside the true gap may be missed. The edges' error also passes into the formation energies of charged states, and of those with a shallow or localised carrier."]}, "run_times": {"this_property": ["Our DFT code, r²SCAN single point, 2 runs (10 atoms): 10 s (75 k-points) and 13 s (5×5×5 k-mesh) on 4 vCPUs (AMD EPYC).", "Our DFT code, r²SCAN single point with band energies, 2 runs (10 atoms, 75 k-points): 21 s (bands at 43 k-points) and 21 s (bands at 28 k-points) on 4 vCPUs (AMD EPYC).", "Our DFT code, HSE06 single point with band energies (10 atoms, 75 k-points, bands at 2 k-points): 1.7 min on 16 vCPUs (Intel Xeon).", "Our DFT code, r²SCAN single point with band energies (10 atoms, 75 k-points, bands at 4 k-points): 13 s on 4 vCPUs (Intel Xeon).", "Our DFT code, r²SCAN DFPT Γ-point phonons, permittivity and Born charges with their ground state (10 atoms, 75 k-points, further k-points of its own for the field's response): 65 s on 16 vCPUs (Intel Xeon).", "pydefect, finite-size charge corrections, 15 runs: 2 to 4 s each on 4 vCPUs, summing to 40 s.", "Its runs, timed or not, include those on the perfect crystal, and any on an element, but not those behind its hull of competing phases."]}}